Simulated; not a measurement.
{"formula": "Ni2NbAl", "space_group": "P6_3/mmc", "property": "electric field gradients and quadrupole couplings", "method": {"name": "r²SCAN", "program": "our DFT code", "known_error": "In our tests on 74 crystals, none a known magnet or with a U, 83 quadrupole couplings lay typically 10% from the measured ones, but small ones can be far off, and in four salts with nearly degenerate d orbitals Fe's Mössbauer splittings were mostly 1.6 to 3 times too large."}, "notes": ["The gradients are for atoms at rest. Vzz is the tensor's principal value of largest size. A coupling is the size of eQVzz/h, for the isotope's tabulated quadrupole moment Q (Stone, IAEA, INDC(NDS)-0833, 2021).", "The gradient at Ni is less sure than the known error says. In our repeats of gradients over 0.3 × 10²¹ V/m² that passed our other checks, our DFT code's and VASP's sizes differed by over a quarter at 17 of 48 sites of Ni and 12 of 44 of Ir, against 4% of all others.", "The gradients are those of the magnetic state, whose order, uneven filling of the orbitals or slight distortion can give a site a gradient or an asymmetry that the structure's symmetry forbids. Where it makes a site's atoms differ, the largest is given. An NQR line leaves out the hyperfine field of that order, which would split it."], "caution": "Some of these results are doubtful; see the notes after them.", "structure": {"cell": {"a": 4.018, "c": 7.67}, "sites": [["Ni", "4f", "1/3", "2/3", 0.5855], ["Nb", "2c", "1/3", "2/3", 0.25], ["Al", "2a", 0, 0, 0]], "relaxed_in": "r²SCAN", "starting_structure": "a calculated one from the Alexandria database"}, "values": {"sites": {"Ni": {"Vzz_1e21_V_per_m2": 0.68, "asymmetry": 0.0, "isotope": "61Ni", "quadrupole_coupling_size_MHz": 2.65, "highest_NQR_line_MHz": 1.33}, "Nb": {"Vzz_1e21_V_per_m2": -10.3, "asymmetry": 0.0, "isotope": "93Nb", "quadrupole_coupling_size_MHz": 79.9, "highest_NQR_line_MHz": 13.3}, "Al": {"Vzz_1e21_V_per_m2": 4.15, "asymmetry": 0.0, "Vzz_axis": "along c", "isotope": "27Al", "quadrupole_coupling_size_MHz": 14.7, "highest_NQR_line_MHz": 4.41}}}, "ground_state": {"method": "r²SCAN", "program": "our DFT code", "energy_above_hull_meV_per_atom": 0, "magnetic_order": "ferromagnetic", "kind_of_order_is_decided_in_this_method": false}, "notes_on_the_results": {"notes": ["By Löwdin's projections, Al's p orbital along the axis of Vzz holds 0.76 electrons, and the two across it 0.94 each on average. These counts move charge from anions to cations, so they compare only between sites with like neighbours, and to about 0.03 electron. In our tests an imbalance of under 0.2 electron followed the gradient poorly.", "At Ni and Nb, a coarser mesh of k-points may change the gradient by up to a quarter, or by 0.04 × 10²¹ V/m² where it is small.", "The remaining notes are on the crystal's structure and ground state.", "DFT often gives a metal weak moments that the real one lacks, so this one's may not be real."]}, "run_times": {"this_property": ["Our DFT code, r²SCAN single point with electric field gradients, 2 runs (8 atoms, spin-polarised): 47 s (4,400 k-points) and 74 s (2,304 k-points) on 16 vCPUs (Intel Xeon).", "Our DFT code, r²SCAN single point (8 atoms, 1,008 k-points, spin-polarised): 2.1 min on 4 vCPUs (Intel Xeon).", "Together these used 41 vCPU-minutes."]}}